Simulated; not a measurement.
{"formula": "SrPb2MnCl8", "space_group": "P2/m", "property": "refractive index and optical absorption", "method": {"name": "r²SCAN+U+rVV10 by independent particles, moved to HSE06's gap, without excitons, local fields, phonons or spin–orbit coupling", "program": "dft", "known_error": "We have no test on magnets, and in our tests on 54 other crystals with direct gaps over 1.2 eV, it missed the refractive index measured below the gap by 3% on average."}, "notes": ["In a magnet one shift for all transitions is crude, and those within an ion's own shell, which colour many such crystals, are missing. If p, d or f levels of Pb form a band edge, spin–orbit coupling mixes them, which can brighten a weak or forbidden transition, though not one that parity forbids, and can shrink the spread between polarisations.", "Spin–orbit coupling, which is left out, narrows the band gap by an estimated 0.68 eV, and may move the onsets by as much.", "The onsets share the error of HSE06's gap. In our tests on 44 magnetic insulators of 3d metals, HSE06 missed the measured gap, mostly an edge of absorption, by 0.7 eV on average, and was usually too wide.", "The remaining notes are on the crystal's structure and ground state.", "In our tests on five chlorides and bromides, the gap in r²SCAN with a U was up to 1.5 eV too narrow.", "With spin–orbit coupling a gap in r²SCAN+U+rVV10 is usually too narrow, so it needn't be nearer the real one than the gap without.", "r²SCAN+U+rVV10 can choose the wrong magnetic order, or give one to a crystal that really has none."], "values": {"refractive_index_at_long_wavelengths": 1.9, "electronic_permittivity": 3.59, "refractive_index_at_589_nm": 1.95, "refractive_index_at_589_nm_by_polarisation": {"at 21° from c": 1.93, "at 21° from a": 1.95, "along b": 1.96}, "birefringence_at_long_wavelengths": 0.027, "birefringence_at_589_nm": 0.026, "abbe_number": 25, "onset_of_direct_absorption_at_1_per_μm_eV": 4.67, "onset_above_band_gap_eV": 0.2, "onset_of_direct_absorption_at_10_per_μm_eV": 5.06, "direct_absorption_at_589_nm_per_μm": 0, "efficiency_of_an_ideal_solar_cell_0.5_μm_thick_by_direct_absorption_percent": 0.0}, "structure": {"cell": {"a": 6.33, "b": 8.414, "c": 6.538, "beta": 90.2}, "sites": [["Sr", "1a", 0, 0, 0], ["Pb", "2l", 0.5, 0.264, 0.5], ["Mn", "1b", 0, 0.5, 0], ["Cl", "2m", 0.2524, 0, 0.639], ["Cl", "2n", 0.223, 0.5, 0.6757], ["Cl", "4o", 0.2338, 0.2764, 0.1404]], "relaxed_in": "r²SCAN+U+rVV10 (U = 1.7 eV on Mn)", "starting_structure": "a calculated one from the Alexandria database"}, "ground_state": {"method": "r²SCAN+U+rVV10", "program": "dft", "energy_above_hull_meV_per_atom": 73, "magnetic_order": "antiferromagnetic"}, "notes_on_the_results": {"notes": ["Every transition is moved up by 0.60 eV, which makes the least direct gap 4.48 eV, as in HSE06. That is also its band gap, to within 0.02 eV.", "The transition across r²SCAN+U+rVV10's least direct gap is forbidden or nearly so: its Kane energy 2|p|²/m is under 0.01 eV. The first transition at that point whose mean Kane energy is 1 eV or more lies 0.85 eV higher.", "Some polarisation reaches 1 per μm at 4.63 eV, and at 4.86 eV all of them do, a spread of 0.24 eV. The first polarisation lies at 18° from c and the last at 16° from a, 56° apart.", "Up to 11 eV, the mean ε₂, smoothed by 0.1 eV, has peaks of 3.9 at 5.4 eV and 5.7 at 6.7 eV."]}, "run_times": {"this_property": ["HSE06 single point with band energies (24 atoms, 8 k-points, bands at 5 k-points, spin-polarised): 92 s on 16 vCPUs (Intel Xeon).", "r²SCAN+U+rVV10 single point with independent-particle optics (24 atoms, 54 k-points, 252 bands, k·p interpolation between the k-points, spin-polarised): 2.4 min on 16 vCPUs (Intel Xeon).", "r²SCAN+U+rVV10 single point with independent-particle optics (24 atoms, 54 k-points, 1 k-point for the optics, 80 empty bands, spin-polarised): 97 s on 16 vCPUs (Intel Xeon).", "Together these used 89 vCPU-minutes."]}}